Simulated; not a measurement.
{"series": "XPS lines: the dangling bonds of one stack, in a stack of SiO₂ on relaxed Si₀.₇₅Ge₀.₂₅(001)", "what_changes": "its site. The atom with the hole differs too, as each member says", "about": "These values are gathered from the members' own records, and the series may have further members that aren't given here. A pair of members is compared in the methods that have both. The methods disagree on it if two put it in opposite orders, each by more than any stated margin, and it's otherwise too close to tell if one is within that margin. Signs are counted likewise. A percentage is null where the mean size is within the margin. Agreement between methods doesn't show that they're right.", "quantities": [{"quantity": "the change that the defect makes in an atom's Ge 2p binding energy, in eV, with the defect in charge −1", "methods_and_checks": ["XPS binding energies by ΔSCF in VASP 6.6.1, with plane waves to 420 eV and PAW potentials, in the screened hybrid HSE06, the meta-GGA r²SCAN and the GGA PBEsol, each self-consistent. A binding energy is the total energy with one core electron taken from one atom, less the ground state's, with the atoms held. The valence electrons relax about the hole. The hole is spherical and has no spin, and the other core electrons are frozen, so there are no multiplets, spin–orbit splittings, satellites or widths. The structures were relaxed beforehand in our DFT code's HSE06. The runs have the one k-point (¼, ¼, ¼). The electron leaves the cell, and the hole's periodic images are removed by this study's own solution of Komsa and Pasquarello's model, with the layers' calculated optical permittivities. That leaves a lone hole at its nearest interface, with the thick layer on each side going on for ever, and with any layer of under 8.5 Å between them as it is. No layer has free carriers. The defect has the lowest form that a search found near its site, from starts that were built by rule or proposed by learned potentials. It's named as it was built, and its bonds show what it became. Only a few of the added and near atoms have a hole. Most near ones were picked for a bond to an added atom or for the largest change of their potential in our DFT code, so they aren't typical. Each charge has the spin that a search for lower electronic states found in our DFT code, and keeps it with the hole. Of the charges that stayed at the defect, those given are up to three that HSE06 has lowest as the Fermi level crosses the gap of Si₀.₇₅Ge₀.₂₅, with the one at its top, and the neutral one of a bare O vacancy. None under −4 was tried, and those over +4 only for some impurities and added protons. The defect's own images are removed by that model too, with static permittivities, and its cell is lined up with the clean stack at the far atoms. Each binding energy is calculated as a difference from the same line in a gas. A shift uses no measured value. The valence edge of Si₀.₇₅Ge₀.₂₅ is its bulk's, at the layer's middle in the clean stack, in each functional's own bands, and a crystal's includes spin–orbit coupling. Its distance from this cell's last filled level is our DFT code's, with r²SCAN's for PBEsol. A measurement from the Fermi level is higher by that level's height over the edge. Against measurements, this study's HSE06 values (r²SCAN's at metals) were off on average by 0.32 eV (28.4%) in 55 shifts of atoms at interfaces or defects (with the right sign in 50 of the 51 of 0.3 eV or more), 0.33 eV (12.1%) in 16 shifts between layers (with the right sign in 16 of the 16 of 0.3 eV or more) and 0.42 eV (42% of a typical shift of 1 eV) in 38 lines counted from another element's or from a metal's Fermi level. Our marks are 25% with nine right signs in ten for each of the first two groups, and 0.5 eV for the third. By those, the first misses. Without GeO₂'s values, whose miss led us to change Ge's PAW file, the first group was 0.29 eV (26.6%) off, and the first misses. 49 more measured values have no calculated one. A measured peak's assignment to a bonding is itself often inferred, and some were measured on another shell, as Ga's and Ge's 3d. Of the shifts in the first two groups, Ge's 5 were 0.70 eV (39%) off, too small. As a test of the frozen core, HSE06's shifts between gas molecules were set against all-electron ΔSCF in PySCF: Ge 2p was, on average over 4 shifts, 0.04 eV (1%) too large. Each value is one atom's, in one small model, and atoms of one bonding differ by a few tenths of an eV in a glass. The core is frozen but for the hole."], "members": [{"member": "a dangling bond on Ge, backed by three Si (built at H109), 0.4 Å into the Si₀.₇₅Ge₀.₂₅ from interface 2: Ge3, 0.0 Å from the defect's centre, with bonds to three Si", "HSE06": -1.58, "r²SCAN": -1.57, "PBEsol": -1.37}, {"member": "a dangling bond on Ge, backed by two Si and one Ge (built at H107), 1.0 Å into the Si₀.₇₅Ge₀.₂₅ from interface 1: Ge100, 0.0 Å from the defect's centre, with bonds to two Si and one Ge", "HSE06": -1.34, "r²SCAN": -1.33, "PBEsol": -1.13}], "agreement": {"margin": 0.1, "all methods": {"on_each_member's_sign": {"agree": 2, "disagree": 0}, "on_each_pair's_order": {"agree": 1, "disagree": 0}}, "r²SCAN against HSE06": {"on_each_member's_sign": {"agree": 2, "disagree": 0}, "on_each_pair's_order": {"agree": 1, "disagree": 0}, "mean_difference": 0.01, "mean_absolute_difference_as_percent_of_the_mean_size": 0.7, "mean_absolute_difference_in_changes_between_members_as_percent_of_their_mean_size": 0.0}, "PBEsol against HSE06": {"on_each_member's_sign": {"agree": 2, "disagree": 0}, "on_each_pair's_order": {"agree": 1, "disagree": 0}, "mean_difference": 0.21, "mean_absolute_difference_as_percent_of_the_mean_size": 14.4, "mean_absolute_difference_in_changes_between_members_as_percent_of_their_mean_size": 0.0}}}, {"quantity": "the change that the defect makes in an atom's O 1s binding energy, in eV, with the defect in charge −1", "methods_and_checks": ["XPS binding energies by ΔSCF in VASP 6.6.1, with plane waves to 420 eV and PAW potentials, in the screened hybrid HSE06, the meta-GGA r²SCAN and the GGA PBEsol, each self-consistent. A binding energy is the total energy with one core electron taken from one atom, less the ground state's, with the atoms held. The valence electrons relax about the hole. The hole is spherical and has no spin, and the other core electrons are frozen, so there are no multiplets, spin–orbit splittings, satellites or widths. The structures were relaxed beforehand in our DFT code's HSE06. The runs have the one k-point (¼, ¼, ¼). The electron leaves the cell, and the hole's periodic images are removed by this study's own solution of Komsa and Pasquarello's model, with the layers' calculated optical permittivities. That leaves a lone hole at its nearest interface, with the thick layer on each side going on for ever, and with any layer of under 8.5 Å between them as it is. No layer has free carriers. The defect has the lowest form that a search found near its site, from starts that were built by rule or proposed by learned potentials. It's named as it was built, and its bonds show what it became. Only a few of the added and near atoms have a hole. Most near ones were picked for a bond to an added atom or for the largest change of their potential in our DFT code, so they aren't typical. Each charge has the spin that a search for lower electronic states found in our DFT code, and keeps it with the hole. Of the charges that stayed at the defect, those given are up to three that HSE06 has lowest as the Fermi level crosses the gap of Si₀.₇₅Ge₀.₂₅, with the one at its top, and the neutral one of a bare O vacancy. None under −4 was tried, and those over +4 only for some impurities and added protons. The defect's own images are removed by that model too, with static permittivities, and its cell is lined up with the clean stack at the far atoms. Each binding energy is calculated as a difference from the same line in a gas, and put on an absolute scale by the measured O 1s at 539.9 eV in H₂O (as given in Huang, J. Chem. Theory Comput., 20, 7990, 2024). A shift uses no measured value. The valence edge of Si₀.₇₅Ge₀.₂₅ is its bulk's, at the layer's middle in the clean stack, in each functional's own bands, and a crystal's includes spin–orbit coupling. Its distance from this cell's last filled level is our DFT code's, with r²SCAN's for PBEsol. A measurement from the Fermi level is higher by that level's height over the edge. Against measurements, this study's HSE06 values (r²SCAN's at metals) were off on average by 0.32 eV (28.4%) in 55 shifts of atoms at interfaces or defects (with the right sign in 50 of the 51 of 0.3 eV or more), 0.33 eV (12.1%) in 16 shifts between layers (with the right sign in 16 of the 16 of 0.3 eV or more) and 0.42 eV (42% of a typical shift of 1 eV) in 38 lines counted from another element's or from a metal's Fermi level. Our marks are 25% with nine right signs in ten for each of the first two groups, and 0.5 eV for the third. By those, the first misses. Without GeO₂'s values, whose miss led us to change Ge's PAW file, the first group was 0.29 eV (26.6%) off, and the first misses. 49 more measured values have no calculated one. A measured peak's assignment to a bonding is itself often inferred, and some were measured on another shell, as Ga's and Ge's 3d. Of the shifts in the first two groups, O's 12 were 0.50 eV (32.1%) off. As a test of the frozen core, HSE06's shifts between gas molecules were set against all-electron ΔSCF in PySCF: O 1s was, on average over 15 shifts, 0.02 eV (1%) off. Each value is one atom's, in one small model, and atoms of one bonding differ by a few tenths of an eV in a glass. The core is frozen but for the hole."], "members": [{"member": "a dangling bond on Ge, backed by three Si (built at H109), 0.4 Å into the Si₀.₇₅Ge₀.₂₅ from interface 2: O172, 3.4 Å from the defect's centre, with bonds to two Si", "HSE06": -0.78, "r²SCAN": -0.75, "PBEsol": -0.68}, {"member": "a dangling bond on Ge, backed by two Si and one Ge (built at H107), 1.0 Å into the Si₀.₇₅Ge₀.₂₅ from interface 1: O195, 3.0 Å from the defect's centre, with bonds to two Si", "HSE06": -0.61, "r²SCAN": -0.59, "PBEsol": -0.5}], "agreement": {"margin": 0.1, "all methods": {"on_each_member's_sign": {"agree": 2, "disagree": 0}, "on_each_pair's_order": {"agree": 1, "disagree": 0}}, "r²SCAN against HSE06": {"on_each_member's_sign": {"agree": 2, "disagree": 0}, "on_each_pair's_order": {"agree": 1, "disagree": 0}, "mean_difference": 0.025, "mean_absolute_difference_as_percent_of_the_mean_size": 3.6, "mean_absolute_difference_in_changes_between_members_as_percent_of_their_mean_size": 5.9}, "PBEsol against HSE06": {"on_each_member's_sign": {"agree": 2, "disagree": 0}, "on_each_pair's_order": {"agree": 1, "disagree": 0}, "mean_difference": 0.105, "mean_absolute_difference_as_percent_of_the_mean_size": 15.1, "mean_absolute_difference_in_changes_between_members_as_percent_of_their_mean_size": 5.9}}}, {"quantity": "the change that the defect makes in an atom's O 1s binding energy, in eV, with the defect in charge 0", "methods_and_checks": ["XPS binding energies by ΔSCF in VASP 6.6.1, with plane waves to 420 eV and PAW potentials, in the screened hybrid HSE06, the meta-GGA r²SCAN and the GGA PBEsol, each self-consistent. A binding energy is the total energy with one core electron taken from one atom, less the ground state's, with the atoms held. The valence electrons relax about the hole. The hole is spherical and has no spin, and the other core electrons are frozen, so there are no multiplets, spin–orbit splittings, satellites or widths. The structures were relaxed beforehand in our DFT code's HSE06. The runs have the one k-point (¼, ¼, ¼). The electron leaves the cell, and the hole's periodic images are removed by this study's own solution of Komsa and Pasquarello's model, with the layers' calculated optical permittivities. That leaves a lone hole at its nearest interface, with the thick layer on each side going on for ever, and with any layer of under 8.5 Å between them as it is. No layer has free carriers. The defect has the lowest form that a search found near its site, from starts that were built by rule or proposed by learned potentials. It's named as it was built, and its bonds show what it became. Only a few of the added and near atoms have a hole. Most near ones were picked for a bond to an added atom or for the largest change of their potential in our DFT code, so they aren't typical. Each charge has the spin that a search for lower electronic states found in our DFT code, and keeps it with the hole. Of the charges that stayed at the defect, those given are up to three that HSE06 has lowest as the Fermi level crosses the gap of Si₀.₇₅Ge₀.₂₅, with the one at its top, and the neutral one of a bare O vacancy. None under −4 was tried, and those over +4 only for some impurities and added protons. The defect's own images are removed by that model too, with static permittivities, and its cell is lined up with the clean stack at the far atoms. Each binding energy is calculated as a difference from the same line in a gas, and put on an absolute scale by the measured O 1s at 539.9 eV in H₂O (as given in Huang, J. Chem. Theory Comput., 20, 7990, 2024). A shift uses no measured value. The valence edge of Si₀.₇₅Ge₀.₂₅ is its bulk's, at the layer's middle in the clean stack, in each functional's own bands, and a crystal's includes spin–orbit coupling. Its distance from this cell's last filled level is our DFT code's, with r²SCAN's for PBEsol. A measurement from the Fermi level is higher by that level's height over the edge. Against measurements, this study's HSE06 values (r²SCAN's at metals) were off on average by 0.32 eV (28.4%) in 55 shifts of atoms at interfaces or defects (with the right sign in 50 of the 51 of 0.3 eV or more), 0.33 eV (12.1%) in 16 shifts between layers (with the right sign in 16 of the 16 of 0.3 eV or more) and 0.42 eV (42% of a typical shift of 1 eV) in 38 lines counted from another element's or from a metal's Fermi level. Our marks are 25% with nine right signs in ten for each of the first two groups, and 0.5 eV for the third. By those, the first misses. Without GeO₂'s values, whose miss led us to change Ge's PAW file, the first group was 0.29 eV (26.6%) off, and the first misses. 49 more measured values have no calculated one. A measured peak's assignment to a bonding is itself often inferred, and some were measured on another shell, as Ga's and Ge's 3d. Of the shifts in the first two groups, O's 12 were 0.50 eV (32.1%) off. As a test of the frozen core, HSE06's shifts between gas molecules were set against all-electron ΔSCF in PySCF: O 1s was, on average over 15 shifts, 0.02 eV (1%) off. Each value is one atom's, in one small model, and atoms of one bonding differ by a few tenths of an eV in a glass. The core is frozen but for the hole."], "members": [{"member": "a dangling bond on Ge, backed by three Si (built at H109), 0.6 Å into the Si₀.₇₅Ge₀.₂₅ from interface 2: O172, 3.3 Å from the defect's centre, with bonds to two Si", "HSE06": -0.04, "r²SCAN": -0.05}, {"member": "a dangling bond on Ge, backed by two Si and one Ge (built at H107), 1.4 Å into the Si₀.₇₅Ge₀.₂₅ from interface 1: O195, 3.0 Å from the defect's centre, with bonds to two Si", "HSE06": -0.03, "r²SCAN": -0.03, "PBEsol": -0.03}], "agreement": {"margin": 0.1, "all methods": {"on_each_member's_sign": {"agree": 0, "disagree": 0, "too_close_to_tell": 2}, "on_each_pair's_order": {"agree": 0, "disagree": 0, "too_close_to_tell": 1}}, "r²SCAN against HSE06": {"on_each_member's_sign": {"agree": 0, "disagree": 0, "too_close_to_tell": 2}, "on_each_pair's_order": {"agree": 0, "disagree": 0, "too_close_to_tell": 1}, "mean_difference": -0.005, "mean_absolute_difference_as_percent_of_the_mean_size": null, "mean_absolute_difference_in_changes_between_members_as_percent_of_their_mean_size": null}}}]}